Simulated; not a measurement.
{"formula": "Hf3Cu4Ge4", "space_group": "Immm", "property": "plasma frequency and Fermi velocity", "method": {"name": "r²SCAN", "program": "The DFT code and BoltzTraP2 26.3.1", "known_error": "In our tests on 28 metals, its plasma frequencies missed the measured ones by 13% in the median and were mostly too high, most of all in the magnets Fe and FeSn, at 1.7 and 2.6 times the measured."}, "notes": ["BoltzTraP2 interpolated the bands from 520 irreducible k-points. The sums over the Fermi surface are at 300 K, without spin–orbit coupling. The plasma frequency is Drude's, unscreened. All electrons are taken to have one mean free path λ, which isn't calculated. Correlations that make electrons heavier are left out."], "values": {"plasma_frequency_eV": 3.67, "rms_fermi_velocity_1e5_m_per_s": 4.46, "resistivity_times_mean_free_path_1e-16_ohm_m2": 17.8, "lowest_plasma_frequency_eV": 3.27, "highest_plasma_frequency_eV": 4.21, "resistivity_times_mean_free_path_along_best_axis_1e-16_ohm_m2": 13.7, "resistivity_times_mean_free_path_along_worst_axis_1e-16_ohm_m2": 21.3}, "structure": {"cell": {"a": 3.961, "b": 6.497, "c": 13.164}, "sites": [["Hf", "2a", 0, 0, 0], ["Hf", "4j", 0.5, 0, 0.3766], ["Cu", "8l", 0, 0.3061, 0.3279], ["Ge", "4h", 0, 0.2012, 0.5], ["Ge", "4i", 0, 0, 0.2158]], "relaxed_in": "r²SCAN", "starting_structure": "a calculated one from the Alexandria database"}, "ground_state": {"method": "r²SCAN", "program": "dft", "energy_above_hull_meV_per_atom": 46, "magnetic_order": "none"}, "notes_on_the_results": {"notes": ["The plasma frequency is 4.21 eV along b, 3.46 along a and 3.27 along c, with a root mean square of 3.67. On their own k-mesh, these sums have 0.40 states per eV and atom at the Fermi level.", "The resistivity times λ is 13.7 × 10⁻¹⁶ Ω m² along b, 20.6 along c and 21.3 along a, with a harmonic mean of 17.8."]}, "run_times": {"this_property": ["r²SCAN single point with band energies, 5 runs (11 atoms, 240 k-points): from 14 s (bands at 77 k-points) to 64 s (bands at 320 k-points) on 16 vCPUs (Intel Xeon), summing to 2.6 min.", "BoltzTraP2, band interpolation and Boltzmann transport, 3 runs (11 atoms, 4 bands): from 3 s (77 irreducible k-points) to 6 s (520 irreducible k-points) on 4 vCPUs (AMD EPYC), summing to 13 s.", "Together these used 43 vCPU-minutes."]}}